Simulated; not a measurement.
{"formula": "Na2Al2Si3O10", "space_group": "C2", "property": "elastic stiffness", "method": {"name": "r²SCAN, from the stresses under strains of about 1% with the atoms relaxed, at 0 K", "program": "dft", "known_error": "In our tests of r²SCAN on semiconductors and insulators without moments, the bulk modulus was typically 6% from the measured one (167 crystals), and the shear modulus 4%, mostly too high (57)."}, "notes": ["The constants are the independent ones, in Voigt's notation, with x along a and y in the plane of a and b.", "The first three moduli are a polycrystal's, as Hill's means of Reuss's and Voigt's bounds, and they give the sound speeds and the Debye temperature. The hydrostatic bulk modulus is a single crystal's, in the limit of zero pressure. The minimum conductivity is Cahill's estimate of what vibrations alone would carry in the same solid fully disordered, at high temperature, and isn't the crystal's.", "An elastically stable crystal can still have unstable vibrations.", "The remaining notes are on the crystal's structure and ground state.", "The gap in r²SCAN is typically 20 to 30% too narrow, by our tests."], "caution": "The crystal's structure or ground state is in some doubt; see the notes after the results.", "structure": {"cell": {"a": 15.98, "b": 6.397, "c": 11.483, "beta": 133.7}, "sites": [["Na", "4c", 0.1178, 0, 0.3588], ["Na", "4c", 0.2486, 0.2854, 0.8609], ["Al", "4c", 0.0987, 0.5161, 0.2221], ["Al", "4c", 0.1312, 0.763, 0.7177], ["Si", "2a", 0, 0.9003, 0], ["Si", "2b", 0, 0.1468, 0.5], ["Si", "4c", 0.0943, 0.5193, 0.4637], ["Si", "4c", 0.1264, 0.2734, 0.0223], ["O", "4c", -0.0058, 0.7119, 0.6455], ["O", "4c", 0.0313, 0.2878, 0.4148], ["O", "4c", 0.0449, 0.4479, 0.8873], ["O", "4c", 0.0603, 1.0421, 0.9553], ["O", "4c", 0.1008, 0.7662, 0.1597], ["O", "4c", 0.1146, 1.0166, 0.645], ["O", "4c", 0.1537, 0.3272, 0.1829], ["O", "4c", 0.1585, 0.5529, 0.6486], ["O", "4c", 0.1777, 0.5093, 0.4298], ["O", "4c", 0.249, 0.2538, 0.0709]], "relaxed_in": "r²SCAN", "starting_structure": "a calculated one from the Materials Project"}, "values": {"bulk_modulus_GPa": 44.1, "shear_modulus_GPa": 32.3, "young_modulus_GPa": 77.9, "poisson_ratio": 0.21, "elastically_stable": true, "elastic_constants_GPa": {"C11": 65.1, "C12": 23.1, "C13": 31.4, "C22": 117, "C23": 19.3, "C33": 72.5, "C44": 35.1, "C55": 41.7, "C66": 32.6, "C15": -3.0, "C25": 2.9, "C35": 1.6, "C46": 3.9}, "density_g_per_cm3": 2.69, "hydrostatic_bulk_modulus_GPa": 43.4, "bulk_modulus_bounds_GPa": [43.4, 44.7], "shear_modulus_bounds_GPa": [30.6, 34.0], "universal_anisotropy_index": 0.57, "bulk_over_shear_modulus": 1.36, "young_moduli_along_x_y_z_GPa": [49.2, 108, 56.6], "linear_compressibilities_along_x_y_z_per_TPa": [9.49, 5.29, 8.27], "longitudinal_sound_speed_km_per_s": 5.69, "transverse_sound_speed_km_per_s": 3.46, "mean_sound_speed_km_per_s": 3.82, "debye_temperature_K": 491, "minimum_lattice_thermal_conductivity_W_per_m_K": 1.3}, "ground_state": {"method": "r²SCAN", "program": "dft", "energy_above_hull_meV_per_atom": 45, "magnetic_order": "none"}, "notes_on_the_results": {"notes": ["The remaining notes are on the crystal's structure and ground state.", "Learned potentials relaxed some other structures of this formula and put them higher, and DFT didn't calculate them, so one may still be lower."]}, "run_times": {"this_property": ["r²SCAN relaxation in a fixed cell for the elastic constants, 9 runs (34 atoms, 45 k-points): from 17 s (1 step) to 51 s (5 steps) on 16 vCPUs (AMD EPYC), summing to 5.7 min."]}}